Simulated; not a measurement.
{"formula": "Na3NpF7", "space_group": "Cm", "property": "relaxed structure and formation energy", "method": {"name": "r²SCAN", "program": "dft", "known_error": "On compounds of Pa to Cm in our tests, with or without rVV10, it missed over 50 measured formation enthalpies by 0.07 to 0.08 eV per atom and 147 volumes by 2.2% on average."}, "notes": ["A learned potential took the relaxation's first steps, and DFT finished it. No distortion of lower symmetry was looked for, except any that an order of spins or orbitals brings, so the crystal may be unstable against one.", "The values with spin–orbit coupling rest on a further run, with no atom moved and the spins started along c. All the others leave it out. With Pa to Cm we haven't tested the coupling's effect on the formation energy against measurement, and it can differ much between functionals and between programs.", "The hull is built from a list of measured and predicted phases of these elements, in the same method. Most of those were relaxed by a learned potential and then loosely by DFT, which in a few left the potential's cell as it was.", "In our tests the cohesive energies of Th to Cm missed by up to 1 eV per atom.", "A label such as Na1 counts that element's sites, in the structure's order.", "The formation energy is relative to bcc Na, α-Np and F₂ molecules.", "Our list of phases has no other structure of this formula, so none was compared.", "A partly filled 5f shell has several states in r²SCAN, and a calculation can end in one that is up to 0.1 eV per atom above the lowest, with another gap and another ranking of the magnetic orders.", "The moments on neptunium are the spins alone, without the orbital moment, which opposes the spin and is usually as large or larger. The real moments on neptunium, and their order, may be quite different, or they may vanish.", "Neptunium has no stable isotope, so this crystal is radioactive.", "With spin–orbit coupling a gap in r²SCAN is usually too narrow, so it needn't be nearer the real one than the gap without.", "r²SCAN can choose the wrong magnetic order, or give one to a crystal that really has none."], "caution": "Some of these results are doubtful; see the notes after them.", "values": {"formation_energy_eV_per_atom": -3.453, "energy_above_hull_meV_per_atom": 33, "cohesive_energy_eV_per_atom": 4.7, "band_gap_eV": 1.87, "gap_is_direct": false, "least_direct_gap_eV": 1.88, "density_g_per_cm3": 4.42, "volume_Å3_per_atom": 14.98, "magnetic_order": "ferromagnetic", "kind_of_order_is_decided_in_this_method": false, "net_moment_μB_per_formula_unit": 3.0, "formation_energy_with_spin_orbit_eV_per_atom": -3.453, "band_gap_with_spin_orbit_eV": 1.58, "dimensions_of_bonding": 3, "is_polar": true, "nearest_neighbours_Å": {"Np–F": 2.18, "Na–F": 2.26}, "neighbours": {"Na1": "7 F at 2.26 to 2.52 Å", "Na2": "7 F (6 at 2.26 to 2.44 and 1 at 3.04 Å)", "Np": "7 F at 2.18 to 2.29 Å", "F1, F3 and F5": "1 Np at 2.22 to 2.25 Å and 3 Na at 2.28 to 2.44 Å", "F2": "3 Na (1 at 2.26 and 2 at 2.31 Å) and 1 Np at 2.29 Å", "F4": "1 Np at 2.18 Å and 3 Na (1 at 2.26, 1 at 2.52 and 1 at 3.04 Å)"}, "shortest_distances_of_other_pairs_Å": {"Na–Na": 3.42, "Na–Np": 3.68}, "lowest_mixture_of_other_formulas": [{"formula": "Na2NpF6", "space_group": "Immm", "share_of_atoms": 0.818, "formation_energy_eV_per_atom": -3.605, "structure_is_from": "our own calculations"}, {"formula": "NaF", "space_group": "Fm-3m", "share_of_atoms": 0.182, "formation_energy_eV_per_atom": -2.951, "structure_is_from": "the Materials Project"}], "energy_above_that_mixture_meV_per_atom": 33}, "structure": {"cell": {"a": 8.148, "b": 7.51, "c": 6.657, "beta": 125.99}, "sites": [["Na", "2a", 0, 0, 0], ["Na", "4b", 0.0677, 0.2275, 0.56], ["Np", "2a", 0.5509, 0, 0.0088], ["F", "2a", 0.2293, 0, 0.8828], ["F", "2a", 0.6565, 0, 0.7569], ["F", "2a", 0.8917, 0, 0.2703], ["F", "4b", 0.1079, 0.2807, 0.2564], ["F", "4b", 0.4202, 0.2364, 0.7609]], "relaxed_in": "r²SCAN", "before_relaxation": {"source": "a calculated one from the Alexandria database", "space_group": "Cm", "cell": {"a": 8.114, "b": 7.779, "c": 6.782, "beta": 126.56}, "sites": [["Na", "2a", 0, 0, 0], ["Na", "4b", 0.0595, 0.2306, 0.5624], ["Np", "2a", 0.5553, 0, 0.0211], ["F", "2a", 0.2303, 0, 0.8951], ["F", "2a", 0.6478, 0, 0.7575], ["F", "2a", 0.9032, 0, 0.2691], ["F", "4b", 0.1266, 0.2935, 0.2802], ["F", "4b", 0.4251, 0.2339, 0.7838]]}}, "notes_on_the_results": {"notes": ["Through its 7 F, each Na shares edges with 6 Na and 3 Np, and corners with 2 Na and 1 Np. Through its 7 F, Np shares edges with 9 Na, and corners with 3 Na.", "The magnetic order is undecided, since the lowest states are too close to rank with confidence.", "The band gap is indirect, from the zone-boundary point k = (1, 0, −0.5) to the zone-boundary point k = (0.5, 0.5, 0). Both edges of the gap belong to the majority spin. The least direct gap within one spin lies at the zone-boundary point k = (1, 0, −0.5). r²SCAN puts the filled 5f levels of neptunium too high and the empty ones too low, so the real gap may be much wider than r²SCAN's, as it was by 1.5 to 2 eV in our tests of three dioxides. Here k is in the reciprocal axes of the conventional cell."]}, "run_times": {"relaxation_and_ground_state": ["The learned potential PET-OMat, first guess at the structure, which DFT may not use (11 atoms): 8 s on 4 vCPUs (Intel Xeon).", "r²SCAN single point, 7 runs: from 14 s (11 atoms, 60 k-points, light settings) to 1.8 min (22 atoms, 32 k-points, spin-polarised, light settings) on 4 vCPUs (Intel Xeon), summing to 6.7 min.", "r²SCAN single point, 14 runs (spin-polarised): from 24 s (11 atoms, 180 k-points, light settings) to 3.7 min (22 atoms, 90 k-points, light settings) on 16 vCPUs (Intel Xeon), summing to 20 min.", "r²SCAN relaxation, 3 runs (spin-polarised): from 94 s (22 atoms, 32 k-points, 2 steps) to 19 min (22 atoms, 32 k-points, 15 steps) on 16 vCPUs (Intel Xeon), summing to 22 min.", "r²SCAN relaxation, with its SCF unconverged (22 atoms, 32 k-points, spin-polarised): 3.0 min on 16 vCPUs (Intel Xeon).", "r²SCAN single point with band energies, 2 runs (11 atoms, 245 k-points, spin-polarised): 41 s (bands at 53 k-points) and 46 s (bands at 122 k-points) on 16 vCPUs (Intel Xeon).", "r²SCAN single point with band energies (11 atoms, 36 k-points, bands at 16 k-points, spin-polarised): 43 s on 4 vCPUs (Intel Xeon).", "r²SCAN+SOC single point with band energies, 2 runs (11 atoms, 36 k-points): 51 s (bands at 16 k-points) and 3.0 min (with a search for the band edges over many further k-points) on 16 vCPUs (Intel Xeon).", "Together these used 14 vCPU-hours."]}}